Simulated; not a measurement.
{"formula": "Y8BTe4S3", "space_group": "R-3m", "property": "Bader charges", "method": {"name": "r²SCAN+rVV10, with Bader's analysis of the density", "program": "our DFT code", "known_error": "In our tests on over 100 crystals, our DFT code's and VASP's mean charges of an element differed by 0.01 e in the median, and by about 0.3 e at most, in perchlorates, where our DFT code's match a calculation with all the electrons."}, "notes": ["Sites are numbered by element in the order of the structure's list, and are given only where an element's atoms differ by 0.05 e or more.", "A Bader charge is not an oxidation state: in a salt it's usually smaller, and in an alloy it also counts how the atoms share the space.", "Our own script averages the atoms' charges, and gives any maximum of the density on a bond between two like atoms of a non-metal or metalloid to those atoms.", "Electrons between the atoms, as in an electride, count as an atom's unless the density has a maximum there.", "The values leave out spin–orbit coupling."], "values": {"mean_charges_e": {"Y": 1.69, "B": -2.58, "Te": -1.42, "S": -1.74}, "charges_of_unlike_sites_e": {"Te1": -1.37, "Te2": -1.44}, "mean_basin_volumes_Å3": {"Y": 16.2, "B": 26.4, "Te": 38.6, "S": 28.1}}, "structure": {"cell": {"a": 8.089, "c": 20.881}, "sites": [["Y", "6c", 0, 0, 0.2641], ["Y", "18h", 0.1563, 0.8437, 0.0678], ["B", "3a", 0, 0, 0], ["Te", "3b", 0, 0, 0.5], ["Te", "9d", 0.5, 0, 0.5], ["S", "9e", 0.5, 0, 0]], "relaxed_in": "r²SCAN+rVV10", "starting_structure": "a calculated one from the Alexandria database"}, "ground_state": {"method": "r²SCAN+rVV10", "program": "our DFT code", "energy_above_hull_meV_per_atom": 11, "magnetic_order": "none"}, "run_times": {"this_property": ["Our DFT code, r²SCAN+rVV10 single point with Bader charges (16 atoms, 700 k-points): 25 s on 16 vCPUs (AMD EPYC)."]}}